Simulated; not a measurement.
{"formula": "La3CoCu2", "space_group": "Pnma", "property": "electric field gradients and quadrupole couplings", "method": {"name": "r²SCAN", "program": "dft", "known_error": "In our tests on 74 crystals, none a known magnet or with a U, 83 quadrupole couplings lay typically 10% from the measured ones, but small ones can be far off, and in four salts with nearly degenerate d orbitals Fe's Mössbauer splittings were mostly 1.6 to 3 times too large."}, "notes": ["The gradients are for atoms at rest. Vzz is the tensor's principal value of largest size. A coupling is the size of eQVzz/h, for the isotope's tabulated quadrupole moment Q (Stone, IAEA, INDC(NDS)-0833, 2021). A site's number counts its element's sites in the structure's order.", "At La1, La2, La3 and Co, a coarser mesh of k-points may change the gradient by up to a quarter, or by 0.04 × 10²¹ V/m² where it is small.", "The gradients are those of the magnetic state, whose order, uneven filling of the orbitals or slight distortion can give a site a gradient or an asymmetry that the structure's symmetry forbids. Where it makes a site's atoms differ, the largest is given. An NQR line leaves out the hyperfine field of that order, which would split it.", "The remaining notes are on the crystal's structure and ground state.", "r²SCAN puts the magnetic metals Cr, Fe and Co too low in energy beside many of their compounds, so one that has been made can seem unstable, most of all where that element is among its competing phases.", "r²SCAN can give a metal moments that are too large, or that the real one lacks, and can choose the wrong order."], "caution": "The crystal's structure or ground state is in some doubt; see the notes after the results.", "structure": {"cell": {"a": 11.449, "b": 4.377, "c": 11.676}, "sites": [["La", "4c", 0.0361, 0.25, 0.1219], ["La", "4c", 0.2339, 0.25, 0.7833], ["La", "4c", 0.3791, 0.25, 0.05], ["Co", "4c", 0.1159, 0.25, 0.3543], ["Cu", "4c", 0.2908, 0.25, 0.4836], ["Cu", "4c", 0.4842, 0.25, 0.8102]], "relaxed_in": "r²SCAN", "starting_structure": "a calculated one from the Alexandria database"}, "values": {"sites": {"La1": {"Vzz_1e21_V_per_m2": 7.37, "asymmetry": 0.28, "isotope": "139La", "quadrupole_coupling_size_MHz": 36.7, "highest_NQR_line_MHz": 7.8}, "La2": {"Vzz_1e21_V_per_m2": 6.23, "asymmetry": 0.26, "isotope": "139La", "quadrupole_coupling_size_MHz": 31.0, "highest_NQR_line_MHz": 6.61}, "La3": {"Vzz_1e21_V_per_m2": 10.4, "asymmetry": 0.32, "isotope": "139La", "quadrupole_coupling_size_MHz": 51.6, "highest_NQR_line_MHz": 10.9}, "Co": {"Vzz_1e21_V_per_m2": 3.65, "asymmetry": 0.67, "isotope": "59Co", "quadrupole_coupling_size_MHz": 37.0, "highest_NQR_line_MHz": 7.56}, "Cu1": {"Vzz_1e21_V_per_m2": -5.21, "asymmetry": 0.63, "Vzz_axis": "at 16° to its shortest bond (to Co)", "isotope": "63Cu", "quadrupole_coupling_size_MHz": 27.7, "highest_NQR_line_MHz": 14.7}, "Cu2": {"Vzz_1e21_V_per_m2": -6.84, "asymmetry": 0.36, "Vzz_axis": "along b", "isotope": "63Cu", "quadrupole_coupling_size_MHz": 36.4, "highest_NQR_line_MHz": 18.6}}}, "ground_state": {"method": "r²SCAN", "program": "dft", "energy_above_hull_meV_per_atom": 84, "magnetic_order": "antiferromagnetic", "kind_of_order_is_decided_in_this_method": false}, "notes_on_the_results": {"notes": ["The remaining notes are on the crystal's structure and ground state.", "The magnetic order is undecided, since the lowest states are too close to rank with confidence."]}, "run_times": {"this_property": ["r²SCAN single point with electric field gradients, with its SCF unconverged (24 atoms, 320 k-points, spin-polarised): 70 min on 16 vCPUs (Intel Xeon).", "r²SCAN single point with electric field gradients, 2 runs (24 atoms, spin-polarised): 4.2 min (144 k-points) and 29 min (320 k-points) on 16 vCPUs.", "r²SCAN single point (24 atoms, 198 k-points, spin-polarised): 56 min on 32 vCPUs (Intel Xeon).", "Together these used 58 vCPU-hours."]}}